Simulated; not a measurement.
{"formula": "Ca2MgZn2", "space_group": "Immm", "property": "electric field gradients and quadrupole couplings", "method": {"name": "r²SCAN", "program": "dft", "known_error": "In our tests on 74 crystals, 83 quadrupole couplings of various elements lay typically 10% from the measured ones, and within 25% four times in five, though small ones can be far off."}, "notes": ["The gradients are for atoms at rest. Vzz is the tensor's principal value of largest size. A coupling is the size of eQVzz/h, for the isotope's tabulated quadrupole moment Q (Stone, IAEA, INDC(NDS)-0833, 2021)."], "caution": "Some of these results are doubtful; see the notes after them.", "structure": {"cell": {"a": 4.626, "b": 5.98, "c": 9.024}, "sites": [["Ca", "4i", 0, 0, 0.2946], ["Mg", "2b", 0, 0.5, 0.5], ["Zn", "4g", 0, 0.2883, 0]], "relaxed_in": "r²SCAN", "starting_structure": "a calculated one from the Alexandria database"}, "values": {"sites": {"Ca": {"Vzz_1e21_V_per_m2": 0.62, "asymmetry": 0.48, "isotope": "43Ca", "quadrupole_coupling_size_MHz": 0.611, "highest_NQR_line_MHz": 0.128}, "Mg": {"Vzz_1e21_V_per_m2": 1.72, "asymmetry": 0.02, "isotope": "25Mg", "quadrupole_coupling_size_MHz": 8.28, "highest_NQR_line_MHz": 2.49}, "Zn": {"Vzz_1e21_V_per_m2": 2.77, "asymmetry": 0.55, "Vzz_axis": "along c", "isotope": "67Zn", "quadrupole_coupling_size_MHz": 8.17, "highest_NQR_line_MHz": 2.33}}}, "ground_state": {"method": "r²SCAN", "program": "dft", "energy_above_hull_meV_per_atom": 12, "magnetic_order": "none"}, "notes_on_the_results": {"notes": ["At Ca and Mg, a coarser mesh of k-points may change the gradient by up to a quarter, or by 0.04 × 10²¹ V/m² where it is small."]}, "run_times": {"this_property": ["r²SCAN single point with electric field gradients (5 atoms, 3,200 k-points): 10 s on 16 vCPUs (AMD EPYC).", "r²SCAN single point with electric field gradients (5 atoms, 1,600 k-points): 18 s on 4 vCPUs (AMD EPYC).", "Together these used 3.9 vCPU-minutes."]}}